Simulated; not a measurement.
{"formula": "CrNb3(PO4)6", "space_group": "R3", "property": "relaxed structure and formation energy", "method": {"name": "r²SCAN+U (U = 1 eV on Cr)", "program": "dft", "known_error": "On oxides and halides with a U in our tests, it missed measured formation enthalpies by 0.03 eV per atom and volumes by 1% on average. Its competing phases and elements may have used one too. Put on one zero, their energies agreed within 0.13 meV per atom in nine of ten, but about one magnetic run in fifty ended in another state."}, "notes": ["The hull is built from a list of measured and predicted phases of these elements, in the same method. Most of those were relaxed by a learned potential and then loosely by DFT, which in a few left the potential's cell as it was.", "The energies of the metals with a U, and of O₂, F₂ and Cl₂, each have a shift that is fitted to measured formation enthalpies.", "A label such as Nb1 counts that element's sites, in the structure's order.", "The formation energy is relative to Cr's fitted energy, bcc Nb, black P (measured enthalpies usually start from red P or else from white P, which lies higher) and O₂'s fitted energy.", "Our list of phases has no other structure of this formula, so none was compared.", "The relaxed crystal is itself among the listed phases, one from the Materials Project.", "In our tests on oxides, the gap in r²SCAN with a U missed measured ones by 0.5 eV on average, and was about as often too wide as too narrow.", "r²SCAN+U can choose the wrong magnetic order, or give one to a crystal that really has none."], "caution": "Some of these results are doubtful; see the notes after them.", "structure": {"cell": {"a": 8.615, "c": 22.204}, "sites": [["Cr", "3a", 0, 0, 0.0013], ["Nb", "3a", 0, 0, 0.2176], ["Nb", "3a", 0, 0, 0.4991], ["Nb", "3a", 0, 0, 0.715], ["P", "9b", 0.0042, 0.2789, 0.1051], ["P", "9b", 0.0084, 0.7183, 0.6083], ["O", "9b", 0.0159, 0.824, 0.5513], ["O", "9b", 0.048, 0.2106, 0.7622], ["O", "9b", 0.013, 0.8199, 0.2661], ["O", "9b", 0.0558, 0.2088, 0.0518], ["O", "9b", 0.1535, 0.4739, 0.1165], ["O", "9b", 0.1609, 0.4731, 0.83], ["O", "9b", 0.1736, 0.709, 0.3286], ["O", "9b", 0.1812, 0.7209, 0.6161]], "relaxed_in": "r²SCAN+U (U = 1 eV on Cr)", "before_relaxation": {"source": "a calculated one from the Materials Project", "space_group": "R3", "cell": {"a": 8.772, "c": 22.217}, "sites": [["Cr", "3a", 0, 0, 0], ["Nb", "3a", 0, 0, 0.2176], ["Nb", "3a", 0, 0, 0.4987], ["Nb", "3a", 0, 0, 0.7166], ["P", "9b", 0.001, 0.2806, 0.1057], ["P", "9b", 0.0078, 0.716, 0.608], ["O", "9b", 0.0234, 0.8274, 0.5516], ["O", "9b", 0.0285, 0.1992, 0.7666], ["O", "9b", 0.0292, 0.8296, 0.2666], ["O", "9b", 0.0303, 0.2023, 0.0499], ["O", "9b", 0.1618, 0.4683, 0.1153], ["O", "9b", 0.1621, 0.4698, 0.83], ["O", "9b", 0.1621, 0.6928, 0.3301], ["O", "9b", 0.167, 0.696, 0.6132]]}}, "values": {"formation_energy_eV_per_atom": -2.681, "energy_above_hull_meV_per_atom": 0, "band_gap_eV": 2.69, "gap_is_direct": true, "least_direct_gap_eV": 2.69, "density_g_per_cm3": 3.14, "volume_Å3_per_atom": 13.99, "magnetic_order": "ferromagnetic", "kind_of_order_is_decided_in_this_method": false, "net_moment_μB_per_formula_unit": 3.0, "dimensions_of_bonding": 3, "is_polar": true, "nearest_neighbours_Å": {"P–O": 1.49, "Nb–O": 1.94, "Cr–O": 1.96}, "neighbours": {"Cr": "6 O (3 at 1.96 and 3 at 1.97 Å) [CrO₆ octahedron]", "Nb1, Nb2 and Nb3": "6 O at 1.94 to 1.99 Å [NbO₆ octahedron, angles 87 to 94°]", "P1 and P2": "4 O at 1.49 to 1.55 Å", "O1, O2, O3, O5, O6 and O7": "1 P at 1.54 to 1.55 Å and 1 Nb at 1.94 to 1.99 Å (P–O–Nb 152 to 160°)", "O4 and O8": "1 P at 1.49 Å and 1 Cr at 1.96 to 1.97 Å (P–O–Cr 147 to 148°)"}, "lowest_mixture_of_other_formulas": [{"formula": "NbO(PO4)", "space_group": "P2_1/c", "share_of_atoms": 0.618, "formation_energy_eV_per_atom": -2.8, "structure_is_from": "the Materials Project"}, {"formula": "CrP3O9", "space_group": "P2_1/c", "share_of_atoms": 0.382, "formation_energy_eV_per_atom": -2.431, "structure_is_from": "the Materials Project"}], "energy_above_that_mixture_meV_per_atom": -22}, "notes_on_the_results": {"notes": ["DFT reaches this structure both by itself and after a learned potential has taken the relaxation's first steps. No distortion of lower symmetry was looked for, except any that an order of spins or orbitals brings, so the crystal may be unstable against one.", "Through its 6 O, Cr shares corners with 6 P. Through its 6 O, each Nb shares corners with 6 P. Through its 4 O, each P shares corners with 1 Cr and 3 Nb.", "The magnetic order is undecided, since the lowest states are too close to rank with confidence. The spins lie 8.6 Å or more apart and hardly couple, so they would be paramagnetic at all but the lowest temperatures.", "Occupations of the d shells' natural orbitals, out of 1 for each spin, with U = 1 eV on Cr: Cr, majority 0.97 × 3, 0.26 × 2 and minority 0.21 × 2, 0.08 × 3.", "The band gap is direct, at the zone-boundary point k = (0, 0, 1.5). Both edges of the gap belong to the majority spin. The valence bands are as high at the zone-boundary point k = (0, 0.5, 1), to within 0.01 eV. Here k is in the reciprocal axes of the conventional cell."]}, "run_times": {"relaxation_and_ground_state": ["The learned potential PET-OMat, first guess at the structure, which DFT may not use (34 atoms): 12 s on 4 vCPUs (AMD EPYC).", "r²SCAN+U single point, 9 runs (spin-polarised): from 12 s (34 atoms, 25 k-points, light settings) to 51 s (68 atoms, 49 k-points) on 16 vCPUs (AMD EPYC), summing to 4.1 min.", "r²SCAN+U relaxation, 2 runs (34 atoms, spin-polarised): 25 s (16 k-points, 8 steps) and 35 s (25 k-points, 7 steps) on 16 vCPUs (AMD EPYC).", "r²SCAN+U single point (34 atoms, 25 k-points, light settings): 40 s on 4 vCPUs (AMD EPYC).", "r²SCAN+U single point with band energies, 3 runs (34 atoms, 98 k-points, spin-polarised): from 37 s (bands at 7 k-points) to 77 s (bands at 54 k-points) on 16 vCPUs (AMD EPYC), summing to 3.1 min.", "Together these used 2.3 vCPU-hours."]}}